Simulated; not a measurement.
{"formula": "AgAl3", "space_group": "Pmmn", "property": "relaxed structure and formation energy", "method": {"name": "r²SCAN", "program": "dft", "known_error": "On alloys and other crystals with few anions or none in our tests, it missed measured formation enthalpies by 0.05 eV per atom and volumes by 1.5% on average. Its competing phases and elements may have used one too. Put on one zero, their energies agreed within 0.13 meV per atom in nine of ten, but about one magnetic run in fifty ended in another state."}, "notes": ["A learned potential took the relaxation's first steps, and DFT finished it. No distortion of lower symmetry was looked for, except any that an order of spins or orbitals brings, so the crystal may be unstable against one.", "The hull is built from a list of measured and predicted phases of these elements, in the same method. Most of those were relaxed by a learned potential and then loosely by DFT, which in a few left the potential's cell as it was.", "In our tests the cohesive energies of 22 transition metals missed by 0.4 eV per atom on average, and a compound carries its elements' errors in proportion.", "The states at the Fermi level are averaged over about 0.1 eV.", "A label such as Al1 counts that element's sites, in the structure's order.", "The formation energy is relative to fcc Ag and fcc Al."], "values": {"formation_energy_eV_per_atom": -0.015, "energy_above_hull_meV_per_atom": 6, "cohesive_energy_eV_per_atom": 3.43, "band_gap_eV": 0.0, "states_at_fermi_level_per_eV_per_atom": 0.28, "unenhanced_sommerfeld_coefficient_mJ_per_K2_per_mol_of_atoms": 0.65, "density_g_per_cm3": 4.85, "volume_Å3_per_atom": 16.18, "magnetic_order": "none", "dimensions_of_bonding": 3, "is_polar": false, "nearest_neighbours_Å": {"Ag–Al": 2.75, "Al–Al": 2.8}, "neighbours": {"Ag": "6 Al (1 at 2.75, 4 at 2.79 and 1 at 2.87 Å) and 6 Ag (2 at 2.88 and 4 at 2.92 Å) [cuboctahedron]", "Al1": "1 Ag at 2.75 Å and 11 Al at 2.81 to 2.88 Å [cuboctahedron]", "Al2": "12 Al at 2.80 to 2.88 Å [cuboctahedron]", "Al3": "5 Ag (4 at 2.79 and 1 at 2.87 Å) and 7 Al (1 at 2.80, 4 at 2.86 and 2 at 2.88 Å) [cuboctahedron]"}, "lowest_mixture_of_other_formulas": [{"formula": "AgAl", "space_group": "Pmmn", "share_of_atoms": 0.5, "formation_energy_eV_per_atom": -0.043, "structure_is_from": "Alexandria"}, {"formula": "Al", "share_of_atoms": 0.5}], "energy_above_that_mixture_meV_per_atom": 6}, "structure": {"origin_choice": 2, "cell": {"a": 2.882, "b": 3.996, "c": 11.236}, "sites": [["Ag", "2a", 0.25, 0.25, 0.0697], ["Al", "2a", 0.25, 0.25, 0.3143], ["Al", "2a", 0.25, 0.25, 0.565], ["Al", "2a", 0.25, 0.25, 0.8145]], "relaxed_in": "r²SCAN", "before_relaxation": {"source": "a calculated one from the Alexandria database", "space_group": "Pmmn", "origin_choice": 2, "cell": {"a": 2.927, "b": 4.083, "c": 11.199}, "sites": [["Ag", "2a", 0.25, 0.25, 0.0702], ["Al", "2a", 0.25, 0.25, 0.3146], ["Al", "2a", 0.25, 0.25, 0.5661], ["Al", "2a", 0.25, 0.25, 0.8161]]}}, "notes_on_the_results": {"notes": ["Learned potentials relaxed some other structures of this formula and put them higher, and DFT didn't calculate them. The nearest is in space group Pm-3m, and is estimated to lie about 70 meV per atom higher.", "The relaxed crystal is itself among the listed phases, one from Alexandria.", "No moments survive from a start with parallel spins."]}, "run_times": {"relaxation_and_ground_state": ["The learned potential PET-MAD, first guess at the structure, which DFT may not use (8 atoms): 13 s on 4 vCPUs (AMD EPYC).", "r²SCAN single point, 4 runs (8 atoms): from 8 s (252 k-points, light settings) to 14 s (648 k-points) on 4 vCPUs (AMD EPYC), summing to 43 s.", "r²SCAN relaxation, 2 runs (8 atoms, 6 steps): 7 s (280 k-points) and 16 s (648 k-points) on 16 vCPUs (AMD EPYC).", "r²SCAN single point with band energies (8 atoms, 360 k-points, bands at 285 k-points): 11 s on 16 vCPUs (Intel Xeon).", "Together these used 13 vCPU-minutes."]}}